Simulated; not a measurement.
{"formula": "Y6CoTe2", "space_group": "Amm2", "property": "relaxed structure and formation energy", "method": {"name": "r²SCAN+rVV10", "program": "dft", "known_error": "On compounds with a large volume per atom in our tests, it missed measured formation enthalpies by 0.06 eV per atom and volumes by 1.7% on average. Its competing phases and elements may have used any of our builds. Put on one zero, their energies agreed within 0.13 meV per atom in nine of ten, but about one magnetic run in fifty ended in another state."}, "notes": ["A learned potential took the relaxation's first steps, and DFT finished it. No distortion of lower symmetry was looked for, except any that an order of spins or orbitals brings, so the crystal may be unstable against one.", "The values with spin–orbit coupling rest on a further run, with no atom moved and the spins started along c. All the others leave it out.", "The hull is built from a list of measured and predicted phases of these elements, in the same method. Most of those were relaxed by a learned potential and then loosely by DFT, which in a few left the potential's cell as it was.", "In our tests the cohesive energies of 22 transition metals missed by 0.4 eV per atom on average, and a compound carries its elements' errors in proportion.", "The states at the Fermi level are averaged over about 0.1 eV.", "A label such as Y1 counts that element's sites, in the structure's order.", "r²SCAN+rVV10 can give a metal moments that are too large, or that the real one lacks, and can choose the wrong order."], "caution": "Some of these results are doubtful; see the notes after them.", "values": {"formation_energy_eV_per_atom": -0.732, "energy_above_hull_meV_per_atom": 22, "cohesive_energy_eV_per_atom": 4.74, "band_gap_eV": 0.0, "states_at_fermi_level_per_eV_per_atom": 0.78, "unenhanced_sommerfeld_coefficient_mJ_per_K2_per_mol_of_atoms": 1.85, "density_g_per_cm3": 5.89, "volume_Å3_per_atom": 26.55, "magnetic_order": "antiferromagnetic", "kind_of_order_is_decided_in_this_method": true, "net_moment_μB_per_formula_unit": 0.0, "formation_energy_with_spin_orbit_eV_per_atom": -0.728, "band_gap_with_spin_orbit_eV": 0.0, "states_at_fermi_level_with_spin_orbit_per_eV_per_atom": 0.79, "dimensions_of_bonding": 3, "is_polar": true, "nearest_neighbours_Å": {"Y–Co": 2.76, "Y–Te": 3.21}, "neighbours": {"Y1": "1 Co at 3.14 Å, 4 Te at 3.24 Å and 6 Y (4 at 3.52 and 2 at 3.63 Å)", "Y2": "2 Co at 2.88 Å (87° apart), 2 Te at 3.27 Å and 8 Y (2 at 3.38, 4 at 3.56 and 2 at 3.63 Å)", "Y3": "4 Te (2 at 3.21 and 2 at 3.22 Å), 1 Co at 3.46 Å and 6 Y (2 at 3.50, 2 at 3.56 and 2 at 3.61 Å)", "Y4": "2 Co at 2.76 Å (92° apart), 2 Te at 3.24 and 3.27 Å and 8 Y at 3.38 to 3.61 Å", "Co": "9 Y at 2.76 to 3.46 Å", "Te": "9 Y at 3.21 to 3.27 Å"}, "shortest_distances_of_other_pairs_Å": {"Co–Co": 3.97}, "lowest_mixture_of_other_formulas": [{"formula": "Y5Co2Te2", "space_group": "Cmcm", "share_of_atoms": 0.375, "formation_energy_eV_per_atom": -0.788, "structure_is_from": "the Materials Project"}, {"formula": "Y6CoTe5", "space_group": "C2/m", "share_of_atoms": 0.333, "formation_energy_eV_per_atom": -1.377, "structure_is_by_analogy": true}, {"formula": "Y", "share_of_atoms": 0.292}], "energy_above_that_mixture_meV_per_atom": 22}, "structure": {"cell": {"a": 3.968, "b": 14.583, "c": 8.259}, "sites": [["Y", "2a", 0, 0, 0], ["Y", "2b", 0.5, 0, 0.3674], ["Y", "4d", 0, 0.2019, 0.4005], ["Y", "4e", 0.5, 0.1196, 0.7175], ["Co", "2a", 0, 0, 0.6199], ["Te", "4e", 0.5, 0.1663, 0.1014]], "relaxed_in": "r²SCAN+rVV10", "before_relaxation": {"source": "a calculated one from the Alexandria database", "space_group": "P-62m", "cell": {"a": 8.379, "c": 3.947}, "sites": [["Y", "3f", 0.3998, 0, 0], ["Y", "3g", 0.7636, 0, 0.5], ["Co", "1a", 0, 0, 0], ["Te", "2d", "1/3", "2/3", 0.5]]}}, "notes_on_the_results": {"notes": ["The crystal's relaxation began in space group P-62m with 9 atoms in the primitive cell, and didn't keep that symmetry.", "Through their 4 Te, Y1 and Y3 each share edges with 8 Y, and corners with 16 Y (Y–Te–Y 65 to 142°). Through their 2 Te, Y2 and Y4 each share edges with 2 Y, and corners with 12 Y (Y–Te–Y 65 to 142°). That count leaves out Co.", "The formation energy is relative to hcp Y (ferromagnetic in r²SCAN+rVV10, unlike the real metal; the moments lower that metal by about 40 meV per Y atom), ferromagnetic fcc Co (lower in r²SCAN+rVV10 than its usual form) and trigonal Te.", "Another structure of this formula, one built by analogy with a form of Dy₆CoTe₂, in space group P-62m, lies 2 meV per atom above the crystal, which counts as a tie, and has nearly the same volume.", "Against the structure on which the magnetic orders were first compared, the lowest one's relaxation strains the crystal by up to 1.3% and shifts atoms by up to 0.14 Å."]}, "run_times": {"relaxation_and_ground_state": ["The learned potential PET-OMat, first guess at the structure, which DFT may not use (9 atoms): 7 s on 4 vCPUs (Intel Xeon).", "r²SCAN+rVV10 single point, 4 runs (9 atoms): from 13 s (250 k-points, light settings) to 30 s (300 k-points, spin-polarised, light settings) on 4 vCPUs (AMD EPYC), summing to 85 s.", "r²SCAN+rVV10 single point, 8 runs (spin-polarised): from 15 s (9 atoms, 360 k-points, light settings) to 1.7 min (18 atoms, 180 k-points, light settings) on 16 vCPUs (AMD EPYC), summing to 7.1 min.", "r²SCAN+rVV10 relaxation, 3 runs (spin-polarised): from 27 s (9 atoms, 250 k-points, 6 steps) to 2.0 min (36 atoms, 75 k-points, 5 steps) on 16 vCPUs (AMD EPYC), summing to 3.8 min.", "r²SCAN+rVV10 single point with band energies (18 atoms, 234 k-points, bands at 112 k-points, spin-polarised): 2.1 min on 16 vCPUs (AMD EPYC).", "r²SCAN+rVV10 single point with density of states (18 atoms, 42 k-points, 336-point k-mesh for the density of states, spin-polarised): 64 s on 16 vCPUs (AMD EPYC).", "r²SCAN+rVV10+SOC single point with density of states (18 atoms, 42 k-points, 336-point k-mesh for the density of states): 2.6 min on 16 vCPUs (AMD EPYC).", "Together these used 4.5 vCPU-hours."]}}